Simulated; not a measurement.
{"step": "Mo(C6H6)2* → Mo(C6H6)* + C6H6*", "covered_by": "I*, 8 in the cell, or 4.8 a nm²", "abbreviations": {"C6H6": "benzene, C6H6"}, "face": "tetragonal MoSi₂(112)", "about": "Part of a network of reactions for the thermal atomic layer deposition of MoSi2 on itself. The slab was cut from the crystal at rev-vdW-DF2's lattice (a = 3.215, c = 7.867 Å), and is 8.3 Å thick, with its lowest 57% of atoms held and Si outermost. In rev-vdW-DF2 it had the lowest surface energy of 19 endings of 9 low-index faces that aren't polar, each in its smallest cell, at chemical potentials midway between those of the film's equilibria with its two neighbouring solids. In rev-vdW-DF2's tests of this slab with Cl, CO and an adatom, a finer k-mesh than the energies' moved an energy of adsorption by up to 0.02 eV (1.8%), a wider cell (where the site was the same) by 0.03 eV (2.3%), and more held layers by 0.09 eV (7.4%), where the percentages are of those energies' mean size. Its outer atoms shift off their symmetric places, in patterns that lie within 0.02 eV a cell of one another. The film is taken to be this form of the crystal, though it may grow in another, or be amorphous.", "method": "Plane-wave PAW DFT in our DFT code. rev-vdW-DF2 made the structures and vibrations, from starts that learned potentials proposed, and r²SCAN+rVV10, optB88-vdW and RPBE are single points on those structures. optB88-vdW is close kin to rev-vdW-DF2, so their agreement shows little. RPBE has no dispersion, so it binds large fragments too weakly, to the slab and to each other. A star marks what is adsorbed. Energies are electronic, with no zero-point energy unless they say so. PET-MAD ran with D3 dispersion. The slab is Mo32Si80, with its lowest 64 atoms held, in a cell of 1.65 nm² by 30 Å, with a dipole correction. Its k-mesh is 2×2 shifted for structures and 2×2 shifted for energies, which are extrapolated from a Gaussian smearing of 0.2 eV. Each energy had a search for lower electronic states. rev-vdW-DF2's also tested for a magnet, and the other methods have spin only where it found one. In a bond or a structure the slab's atoms are marked (s) and the layer's (l), and z is from the slab's highest atom under the layer alone. Atoms count as bonded within 1.22 times the sum of their covalent radii plus 0.1 Å, and hollows of different stacking aren't told apart. Wavenumbers are with the slab held still, so by the reduced mass the stretch of a bond to one of its atoms is too low, by up to about half where that atom is much the lighter. The layer is held still too, so the stretch of a heavy atom's bond to one of its light atoms can be several times too low. The layer's copies are spectators, and whatever the equation names is added to them. Every structure has that same count, which stay whole on the slab but are arranged anew, and its energy is taken against the layer alone, as its own search arranged it, which needn't be the lowest way. What is added can squeeze the spectators into the rest of a small cell, which can cost more than on a wide face at this coverage. Only a metal atom that is added, bare or in a complex, may bond to spectators, and not if one of its ligands is their like. Any other bond to one counts as another species, and so as another step. Whether such a layer would form, or last at a process's temperature, isn't tested here. Each reactant and product is at its lowest found, in a cell of its own with the whole layer. But Mo(C6H6)2* was sought by landing the free molecule, so a lower form may lie behind a barrier. A path may pass through such a form, and the values still count from the given one.", "the_layer_alone_in_rev-vdW-DF2": {"copies_by_their_bonds": {"I to 1 Si": 8}}, "search": "The learned potential PET-MAD began 64 scans, and refined the lowest.", "known_errors": ["Against 15 barriers of small molecules on Ru, Rh, Ir and NiAl, derived from measurements (three are those of functionals that match molecular beams, one of them RPBE), the mean absolute error was 0.41 eV (46% of the mean size) in rev-vdW-DF2, 0.50 (55%) in r²SCAN+rVV10, 0.35 (39%) in optB88-vdW and 0.16 (18%) in RPBE. On average rev-vdW-DF2 put the 7 from the gas 0.56 eV (77%) too low, the 5 splittings on the surface 0.29 eV (31%) too low and the 3 recombinations 0.28 eV (22%) too high. In rev-vdW-DF2, 29 differences between them of over 0.2 eV (0.87 on average) were 58% off, and 86% had the right sign. So rev-vdW-DF2 missed our pass mark (0.2 eV and 25%, with differences under 50% off and 85% right in sign). RPBE met it. Trends between faces are barely tested. No measured case had a halogen, a precursor or a large ligand, or was on Mo or a silicide.", "In all 26 whole reactions that were checked against tabulated enthalpies (of metal halides, carbonyls and RuO₄), all four methods put the way from the gaseous precursor to the film too far uphill, by a mean 1.6 to 1.9 eV a molecule (47% to 57% of the mean size). Their spread doesn't show this error, and how it's shared among the steps is unknown.", "That check is of clean faces. Among spectators only two values were checked, water's binding among O on Ru and CO's barrier to burning among O on Rh (with 0.44 of a layer, against the measured 0.5), and the mean absolute error was 0.18 eV (20% of the mean size) in rev-vdW-DF2, 0.33 (37%) in r²SCAN+rVV10, 0.18 (21%) in optB88-vdW and 0.27 (30%) in RPBE. These are too few for a pass.", "A lower arrangement may exist. A fragment that is no step's reactant has seldom had such a start.", "Of 161 random states and tops on covered faces, a search twice as long from another seed found one lower by over 0.1 eV for 29 (18%), by 1.12 eV at most, and only a higher one for 25. It found one for 1 of the 2 that had none.", "In 14 random cases with no spin in the narrower cells, VASP's r²SCAN+rVV10 gave the saddles' heights over their two ends within 0.008 eV of this program's on average (1.0% of their mean size), and 0.04 eV at worst."], "outcome": "Its barrier is unknown, which doesn't show that the step is slow. DFT converged no saddle on the lowest proposed path, and gave no sound estimate of its top.", "doubts": ["Some of these results are doubtful; see the notes after them."], "notes_on_the_results": {"doubts": ["Mo(C6H6)2* has no bond to the surface, but a Bader charge of +0.53 e in rev-vdW-DF2. The energy of such a transfer of charge depends on the cell's area, and these functionals tend to overstate it."]}, "run_times": ["a search for a fragment's layers with the learned potential PET-MAD (132 atoms): 2,333 s on 16 vCPUs (AMD EPYC).", "anneals by molecular dynamics, and relaxations with a learned potential, and not DFT (120 atoms): 35 s on one shared H100.", "relaxations with a learned potential, and not DFT (120 atoms): 1 s on one shared H100.", "rev-vdW-DF2 relaxation of a slab in our DFT code, 4 runs (120 atoms): 101 to 237 s each on 16 vCPUs (AMD EPYC, Intel Xeon).", "rev-vdW-DF2 single point on a slab in our DFT code, with a search for lower electronic states, 3 runs (120 atoms): 49 to 308 s each on 16 vCPUs (AMD EPYC, Intel Xeon).", "a search for a fragment's poses with the learned potential PET-MAD (137 atoms): 1,403 s on 16 vCPUs (AMD EPYC).", "a search for a step's saddles with the learned potential PET-MAD, 2 runs (137 to 145 atoms): 6,154 to 6,941 s each on 16 vCPUs (AMD EPYC, Intel Xeon).", "a search for a fragment's poses among spectators with the learned potential PET-MAD (145 atoms): 626 s on 16 vCPUs (AMD EPYC).", "rev-vdW-DF2 search for a saddle and its ends in our DFT code, with the learned potential PET-MAD choosing the steps (145 atoms): 12,250 s on 16 vCPUs (AMD EPYC).", "r²SCAN+rVV10 single point on a slab in our DFT code, with a search for lower electronic states (120 atoms): 554 s on 16 vCPUs (Intel Xeon).", "optB88-vdW single point on a slab in our DFT code, with a search for lower electronic states (120 atoms): 50 s on 16 vCPUs (AMD EPYC).", "RPBE single point on a slab in our DFT code, with a search for lower electronic states (120 atoms): 70 s on 16 vCPUs (Intel Xeon).", "rev-vdW-DF2 relaxation of a held top in our DFT code, with the learned potential PET-MAD choosing the steps (145 atoms): 1,099 s on 16 vCPUs (Intel Xeon)."]}